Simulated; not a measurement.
{"formula": "Sc2Ir4AlSi3", "space_group": "P-4m2", "property": "orbital make-up of the electronic states", "method": {"name": "r²SCAN, with Löwdin's projections of the states", "program": "our DFT code", "known_error": "In our tests on 61 crystals, our DFT code and VASP agreed within 0.05 eV on a centre and 1 point on a share nine times in ten, but another choice of orbitals often changes a share by 10 to 60% of itself, and typically moves a centre by 0.1 eV, or by 0.3 for an early metal's d and 0.7 for a metal's p."}, "notes": ["Our DFT code projects the states on free atoms' orbitals, made orthogonal by Löwdin's method, and our own script averages over energy, so counts and shares are approximate.", "A shell's centre is the mean energy of the middle 80% of its filled states, over all its element's atoms, and its marks are the means around their 10% and 90% points. Its count includes its share of the bonds, so a formally empty shell has one too.", "Energies are from the Fermi level, and states are counted down to −12 eV, or −17 for Sc 3d, Al 3p and Si 3p. A shell may have gaps between its marks, so its centre is a mean and needn't be a level. Weight in a distant band can pull a mark far out, and the centre too.", "Densities of states are of both spins, and are converged to about 5%, except beside narrow peaks and in dips. Those at the Fermi level are averaged over about 0.1 eV, so beside a steep edge they take in its tail.", "The rest of the states lies in shells that aren't named, such as most elements' outer s, or in no orbital, as between the atoms. Most metals' empty p shells aren't projected on, so their neighbours' counts and shares take in part of that weight.", "The d shell of Sc is wide enough to take in part of the neighbours' states, so its weight in the filled states and at the Fermi level can be too high.", "These states are calculated without spin–orbit coupling, which would split Ir 5d."], "structure": {"cell": {"a": 3.999, "c": 10.011}, "sites": [["Sc", "2g", 0, 0.5, 0.2447], ["Ir", "1a", 0, 0, 0], ["Ir", "1b", 0.5, 0.5, 0], ["Ir", "2g", 0, 0.5, 0.6404], ["Al", "1c", 0.5, 0.5, 0.5], ["Si", "1d", 0, 0, 0.5], ["Si", "2g", 0, 0.5, 0.8704]], "relaxed_in": "r²SCAN", "starting_structure": "a calculated one from the Alexandria database"}, "values": {"filled_shells": {"Sc 3d": {"electrons_per_atom": 1.7, "centre_eV": -2.3, "lower_mark_eV": -6.4, "upper_mark_eV": -0.2}, "Ir 5d": {"electrons_per_atom": 8.2, "centre_eV": -3.47, "lower_mark_eV": -6.0, "upper_mark_eV": -1.5}, "Al 3p": {"electrons_per_atom": 2.2, "centre_eV": -4.32, "lower_mark_eV": -9.4, "upper_mark_eV": -0.5}, "Si 3p": {"electrons_per_atom": 2.9, "centre_eV": -4.49, "lower_mark_eV": -6.9, "upper_mark_eV": -1.0}}, "states_at_the_fermi_level_per_eV_per_atom": 0.64, "mean_states_per_eV_per_atom_in_ranges_from_the_fermi_level": {"−1.5 to 0 eV": 0.45, "−0.3 to 0 eV": 0.64, "0 to 0.3 eV": 0.48, "0 to 1.5 eV": 0.45}, "shares_at_the_fermi_level_percent": {"Sc 3d": 33, "Ir 5d": 28, "Si 3p": 20, "Al 3p": 8, "the rest": 11}, "states_at_the_fermi_level_per_eV_per_atom_of_its_element": {"Sc 3d": 1.08, "Ir 5d": 0.45, "Al 3p": 0.52, "Si 3p": 0.42}}, "ground_state": {"method": "r²SCAN", "program": "our DFT code", "energy_above_hull_meV_per_atom": 84, "magnetic_order": "none"}, "notes_on_the_results": {"notes": ["Within 1.5 eV of the Fermi level the density of states, per eV and atom and averaged over about 0.1 eV, is highest (0.69) at −0.10 eV. Within 1.5 eV of the Fermi level it is lowest (0.35) at +0.30 eV."]}, "run_times": {"this_property": ["Our DFT code, r²SCAN single point with density of states (10 atoms, 324 k-points, 2,023-point k-mesh for the density of states): 21 s on 16 vCPUs (AMD EPYC)."]}}